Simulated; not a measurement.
{"formula": "Hf3Co2Ni", "space_group": "Cmmm", "property": "plasma frequency and Fermi velocity", "method": {"name": "r²SCAN", "program": "The DFT code and BoltzTraP2 26.3.1", "known_error": "In our tests on 28 metals, its plasma frequencies missed the measured ones by 13% in the median and were mostly too high, most of all in the magnets Fe and FeSn, at 1.7 and 2.6 times the measured."}, "notes": ["BoltzTraP2 interpolated the bands from 480 irreducible k-points. The sums over the Fermi surface are at 300 K, without spin–orbit coupling. The plasma frequency is Drude's, unscreened. All electrons are taken to have one mean free path λ, which isn't calculated. Correlations that make electrons heavier are left out.", "These are the figures of the magnetic order that is given, and can change much with that order.", "The remaining notes are on the crystal's structure and ground state.", "r²SCAN puts the magnetic metals Cr, Fe and Co too low in energy beside many of their compounds, so one that has been made can seem unstable, most of all where that element is among its competing phases.", "r²SCAN can give a metal moments that are too large, or that the real one lacks, and can choose the wrong order."], "caution": "The crystal's structure or ground state is in some doubt; see the notes after the results.", "values": {"plasma_frequency_eV": 3.43, "rms_fermi_velocity_1e5_m_per_s": 3.52, "resistivity_times_mean_free_path_1e-16_ohm_m2": 15.9, "lowest_plasma_frequency_eV": 1.92, "highest_plasma_frequency_eV": 4.29, "resistivity_times_mean_free_path_along_best_axis_1e-16_ohm_m2": 10.3, "resistivity_times_mean_free_path_along_worst_axis_1e-16_ohm_m2": 49.1, "spin_polarisation_of_current_percent": -5}, "structure": {"cell": {"a": 4.482, "b": 13.458, "c": 3.159}, "sites": [["Hf", "2a", 0, 0, 0], ["Hf", "4i", 0, 0.3331, 0], ["Co", "4j", 0, 0.1668, 0.5], ["Ni", "2c", 0.5, 0, 0.5]], "relaxed_in": "r²SCAN", "starting_structure": "a calculated one from the Alexandria database"}, "ground_state": {"method": "r²SCAN", "program": "dft", "energy_above_hull_meV_per_atom": 61, "magnetic_order": "ferrimagnetic", "kind_of_order_is_decided_in_this_method": false}, "notes_on_the_results": {"notes": ["The plasma frequency is 4.29 eV along c, 3.64 along a and 1.92 along b, with a root mean square of 3.43.", "The resistivity times λ is 10.3 × 10⁻¹⁶ Ω m² along c, 13.9 along a and 49.1 along b, with a harmonic mean of 15.9.", "The mean plasma frequency is 2.36 eV for the majority spin and 2.48 eV for the minority spin, which add in squares. In these sums the two spins have 0.32 and 0.26 states per eV and atom, with root-mean-square velocities of 3.28 and 3.79 × 10⁵ m/s. With one relaxation time, the current's spin polarisation is 5%, in favour of the minority spin.", "The remaining notes are on the crystal's structure and ground state.", "The magnetic order is undecided, since the lowest states are too close to rank with confidence.", "In its magnetic order, a distortion shifts atoms by up to 0.02 Å, which is averaged out in the structure that is given."]}, "run_times": {"this_property": ["r²SCAN single point with band energies, 6 runs (12 atoms, 480 k-points, spin-polarised): from 75 s (bands at 240 k-points) to 2.1 min (bands at 320 k-points) on 16 vCPUs (Intel Xeon), summing to 10 min.", "BoltzTraP2, band interpolation and Boltzmann transport, 3 runs (12 atoms): from 4 s (16 bands, 198 irreducible k-points) to 6 s (17 bands, 480 irreducible k-points) on 4 vCPUs (AMD EPYC), summing to 15 s.", "Together these used 2.7 vCPU-hours."]}}